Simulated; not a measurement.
{"formula": "W2Ni5Ir2", "space_group": "P-1", "property": "relaxed structure and formation energy", "method": {"name": "r²SCAN", "program": "dft", "known_error": "On alloys and other crystals with few anions or none in our tests, it missed measured formation enthalpies by 0.05 eV per atom and volumes by 1.5% on average. Its competing phases and elements may have used any of our builds. Put on one zero, their energies agreed within 0.13 meV per atom in nine of ten, but about one magnetic run in fifty ended in another state."}, "notes": ["A learned potential took the relaxation's first steps, and DFT finished it. No distortion of lower symmetry was looked for, except any that an order of spins or orbitals brings, so the crystal may be unstable against one.", "The values with spin–orbit coupling rest on a further run, with no atom moved. All the others leave it out.", "The hull is built from a list of measured and predicted phases of these elements, in the same method. Most of those were relaxed by a learned potential and then loosely by DFT, which in a few left the potential's cell as it was.", "In our tests the cohesive energies of 22 transition metals missed by 0.4 eV per atom on average, and a compound carries its elements' errors in proportion.", "The states at the Fermi level are averaged over about 0.1 eV.", "A label such as Ni1 counts that element's sites, in the structure's order.", "The formation energy is relative to bcc W, ferromagnetic fcc Ni and fcc Ir.", "Our list of phases has no other structure of this formula, so none was compared."], "values": {"formation_energy_eV_per_atom": -0.074, "energy_above_hull_meV_per_atom": 116, "cohesive_energy_eV_per_atom": 6.01, "band_gap_eV": 0.0, "states_at_fermi_level_per_eV_per_atom": 0.8, "unenhanced_sommerfeld_coefficient_mJ_per_K2_per_mol_of_atoms": 1.88, "density_g_per_cm3": 15.4, "volume_Å3_per_atom": 12.53, "magnetic_order": "none", "formation_energy_with_spin_orbit_eV_per_atom": -0.074, "band_gap_with_spin_orbit_eV": 0.0, "states_at_fermi_level_with_spin_orbit_per_eV_per_atom": 0.81, "dimensions_of_bonding": 3, "is_polar": false, "nearest_neighbours_Å": {"W–Ni": 2.5, "Ni–Ir": 2.52}, "neighbours": {"W": "8 Ni at 2.50 to 2.66 Å, 3 Ir (2 at 2.57 and 1 at 2.62 Å) and 1 W at 2.81 Å [cuboctahedron]", "Ni1": "2 Ir at 2.52 Å, 6 Ni (2 at 2.56, 2 at 2.61 and 2 at 2.65 Å) and 4 W (2 at 2.63 and 2 at 2.66 Å) [cuboctahedron]", "Ni2": "3 W (1 at 2.50, 1 at 2.58 and 1 at 2.59 Å), 5 Ni at 2.58 to 2.64 Å and 4 Ir (1 at 2.60, 1 at 2.62 and 2 at 2.65 Å) [cuboctahedron]", "Ni3": "3 Ir (1 at 2.56 and 2 at 2.59 Å), 6 Ni at 2.56 to 2.65 Å and 3 W (1 at 2.62 and 2 at 2.64 Å) [cuboctahedron]", "Ir": "8 Ni at 2.52 to 2.65 Å, 3 W (2 at 2.57 and 1 at 2.62 Å) and 1 Ir at 2.75 Å [cuboctahedron]"}, "lowest_mixture_of_other_formulas": [{"formula": "WNi2Ir", "space_group": "Pmn2_1", "share_of_atoms": 0.889, "formation_energy_eV_per_atom": -0.214, "structure_is_from": "our own calculations"}, {"formula": "Ni", "share_of_atoms": 0.111}], "energy_above_that_mixture_meV_per_atom": 116}, "structure": {"cell": {"a": 4.477, "b": 4.542, "c": 5.839, "alpha": 83.27, "beta": 75.05, "gamma": 80.38}, "sites": [["W", "2i", 0.4366, 0.8812, 0.2381], ["Ni", "1a", 0, 0, 0], ["Ni", "2i", 0.1025, 0.227, 0.56], ["Ni", "2i", 0.2206, 0.4359, 0.1087], ["Ir", "2i", 0.3276, 0.6769, 0.6771]], "relaxed_in": "r²SCAN", "before_relaxation": {"source": "a calculated one from the Alexandria database", "space_group": "P-1", "cell": {"a": 4.526, "b": 4.592, "c": 5.884, "alpha": 83.32, "beta": 75.12, "gamma": 80.43}, "sites": [["W", "2i", 0.4379, 0.8808, 0.2372], ["Ni", "1a", 0, 0, 0], ["Ni", "2i", 0.1035, 0.2256, 0.5597], ["Ni", "2i", 0.2207, 0.4356, 0.1085], ["Ir", "2i", 0.3287, 0.6768, 0.6764]]}}, "notes_on_the_results": {"notes": ["No lower state came from starting with parallel or opposed spins."]}, "run_times": {"relaxation_and_ground_state": ["The learned potential PET-OMat, first guess at the structure, which DFT may not use (9 atoms): 9 s on 4 vCPUs (AMD EPYC).", "r²SCAN single point, 3 runs (9 atoms): from 17 s (300 k-points, light settings) to 70 s (80 k-points, spin-polarised) on 4 vCPUs, summing to 2.0 min.", "r²SCAN single point, 20 runs: from 7 s (9 atoms, 360 k-points, light settings) to 35 s (18 atoms, 180 k-points, spin-polarised, light settings) on 16 vCPUs, summing to 5.1 min.", "r²SCAN relaxation (9 atoms, 360 k-points, 6 steps): 17 s on 16 vCPUs (AMD EPYC).", "r²SCAN single point with band energies (9 atoms, 432 k-points, bands at 1,090 k-points): 19 s on 16 vCPUs (AMD EPYC).", "r²SCAN single point with density of states (9 atoms, 196 k-points, 1,568-point k-mesh for the density of states): 14 s on 16 vCPUs (AMD EPYC).", "r²SCAN+SOC single point with density of states (9 atoms, 196 k-points, 1,568-point k-mesh for the density of states): 68 s on 16 vCPUs (Intel Xeon).", "Together these used 2.0 vCPU-hours."]}}